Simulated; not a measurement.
{"formula": "Sr2AgAu3Sn4", "space_group": "P-4m2", "property": "optical response and colour of a metal", "method": {"name": "r²SCAN", "program": "dft", "known_error": "In our tests on 21 metals, its reflectance near 633 nm missed the measured one by 4 percentage points in the median, but by 19 to 28 in copper, TiN and AuAl₂, and in an earlier test by 38 in VN."}, "notes": ["The spectrum is that of independent particles, without local fields or spin–orbit coupling. The free electrons' damping isn't calculated, but taken as 0.1 eV. The transitions between bands are smeared by 0.1 eV, and their lifetimes, which would smooth peaks and dips, are left out.", "A reflectance is a flat surface's at normal incidence, and the colour is that of its mirror reflection in daylight. They and ε are means over polarisations. The film is free-standing and has that mean ε, and the sunlight is AM1.5G. The sphere is far smaller than the wavelength, and a value for a range is a mean over photon energy. The dip is the lowest clear local minimum from 390 to 750 nm, and its place is only rough.", "r²SCAN puts the filled d bands of Au too high, so any transitions from them begin too low, in a true metal by some tenths of an eV.", "The lowest plasmon is taken as the first energy at which ε₁ rises through zero with an ε₂ under 2, or under 5 if that zero is sharp. The strongest peak of energy loss can lie far higher. Over 8 eV ε₁ often grazes zero, so the plasmon can be many eV wide, and another zero could have counted. Its energy hasn't been tested against measurement."], "values": {"unscreened_plasma_energy_of_free_electrons_eV": 5.16, "least_unscreened_plasma_energy_over_polarisations_eV": 4.66, "polarisation_of_plasmon_and_onset": "across c", "lowest_plasmon_eV": 11.85, "interband_onset_eV": null, "reflectance_percent": {"450 nm": 47, "550 nm": 42, "633 nm": 51, "650 nm": 54}, "permittivity_at_633_nm": {"ε1": -3.8, "ε2": 10}, "dip_in_reflectance": {"wavelength_nm": 550, "reflectance_percent": 42}, "interband_ε2": {"0.5 eV": 65, "0.75 eV": 31, "1 eV": 20, "1.25 eV": 25, "1.5 eV": 13, "2 eV": 9.7, "3 eV": 12, "5 eV": 5.4}, "plasmonic_quality_−ε1/ε2_at_633_nm": 0.37, "colour_CIELAB": {"L*": 73, "a*": 6, "b*": -2, "C*": 6}, "sunlight_absorbed_by_an_opaque_piece_percent": 38, "daylight_through_a_10_nm_film_percent": 38, "width_of_hyperbolic_range_eV": 0.0, "absorption_of_a_small_sphere_in_water_um2_per_um3": {"400 to 700 nm": 21, "700 to 1350 nm": 6.7}, "mean_interband_ε2_from_800_to_2500_nm": 27}, "structure": {"cell": {"a": 4.687, "c": 11.454}, "sites": [["Sr", "2g", 0, 0.5, 0.2413], ["Ag", "1a", 0, 0, 0], ["Au", "1b", 0.5, 0.5, 0], ["Au", "2g", 0, 0.5, 0.6361], ["Sn", "1c", 0.5, 0.5, 0.5], ["Sn", "1d", 0, 0, 0.5], ["Sn", "2g", 0, 0.5, 0.8705]], "relaxed_in": "r²SCAN", "starting_structure": "a calculated one from the Alexandria database"}, "ground_state": {"method": "r²SCAN", "program": "dft", "energy_above_hull_meV_per_atom": 0, "magnetic_order": "none"}, "notes_on_the_results": {"notes": ["The free electrons' plasma energy is 5.16 eV (5.4 across c and 4.7 along c). The plasmon is given for light polarised across c, where the crystal conducts best. With the transitions between bands, the lowest plasmon lies at 11.85 eV, where that polarisation's ε₁ rises through zero and ε₂, with the free electrons' part, is 0.87.", "Up to 8 eV, the mean ε₂ of the transitions between bands has a local peak of 13 at 2.8 eV. For light polarised across c, the ε₂ of the transitions between bands is already over 1 at 0.3 eV, the lowest energy that is looked at, so no onset is given. A clear window, in which it stays under 1 just above the plasmon, is looked for only where the plasmon lies under 5 eV.", "At 633 nm, depending on the polarisation, it reflects 54% across c and 46% along c, a contrast of 8 points.", "Between 0.5 and 5 eV, a small sphere of it in water absorbs with its most prominent peak at 2.04 eV, where its cross-section for each volume is 22 μm² per μm³ and ε is −0.95 + 7.0i for the polarisation that absorbs most. By 5 eV that cross-section has risen further, to 91. The sphere's plasmon needs ε₁ near −3.5 and a small ε₂.", "From 2.09 eV to 3.03 eV, ε₁ is negative for one polarisation and positive for another. But to count as hyperbolic it has to be larger in size than ε₂ in both, and no such range is 0.05 eV wide. Within that stretch it comes nearest at 2.16 eV, where ε is −1.8 + 11i across c and 1.3 + 7.5i along c."]}, "run_times": {"this_property": ["r²SCAN single point with independent-particle optics (10 atoms, 256 k-points, 128-point k-mesh for the optics, 158 bands, k·p interpolation between the k-points): 2.3 min on 4 vCPUs (AMD EPYC)."]}}